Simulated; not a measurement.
{"formula": "Ag2GeO3", "space_group": "Cmc2_1", "property": "band gap under pressure", "method": {"name": "r²SCAN, from cells of slightly less and more volume with the shape and atoms relaxed, at 0 K", "program": "dft", "known_error": "In our tests of r²SCAN on nine mostly stiff crystals without moments, the gap's dE/d ln V was on average 1.0 eV from the measured one and its dE/dP 7 meV per GPa, though a soft crystal's error per GPa can be many times that."}, "notes": ["The remaining notes are on the crystal's structure and ground state.", "r²SCAN puts Cu's and Ag's filled d levels too high, so such a compound's gap is typically 0.8 to 1.5 eV too narrow, and can close."], "caution": "The crystal's structure or ground state is in some doubt; see the notes after the results.", "structure": {"cell": {"a": 9.841, "b": 6.78, "c": 5.134}, "sites": [["Ag", "8b", 0.1498, 0.093, 0], ["Ge", "4a", 0, 0.3605, 0.502], ["O", "4a", 0, 0.4026, 0.1563], ["O", "8b", 0.1485, 0.2372, 0.5809]], "relaxed_in": "r²SCAN", "starting_structure": "a calculated one from the Open Quantum Materials Database"}, "values": {"gap_slope_with_pressure_meV_per_GPa": -13.9, "gap_slope_with_log_volume_eV": 1.05, "least_direct_gap_slope_with_log_volume_eV": 1.37, "hydrostatic_bulk_modulus_GPa": 75.3}, "ground_state": {"method": "r²SCAN", "program": "dft", "energy_above_hull_meV_per_atom": 41, "band_gap_eV": 0.3, "magnetic_order": "none"}, "notes_on_the_results": {"notes": ["With 1% less and more volume (steps of 0.01 in ln V), and the shape and atoms relaxed, the pressure changes by +0.78 and −0.73 GPa, which is a bulk modulus of 75.3 GPa. Each 1% of volume changes a by 0.46%, b by 0.10% and c by 0.44%.", "The r²SCAN gap changes by −10 meV when squeezed and by +11 meV when stretched, so dE/d ln V is 1.05 eV and dE/dP is −13.9 meV per GPa.", "The least direct gap changes by −14 meV when squeezed and by +14 meV when stretched, so its dE/d ln V is 1.37 eV and its dE/dP is −18.2 meV per GPa.", "The remaining notes are on the crystal's structure and ground state.", "Another structure of this formula, one from the Materials Project in space group P2_12_12_1, lies 26 meV per atom below the crystal."]}, "run_times": {"this_property": ["r²SCAN relaxation in a fixed cell, 8 runs (12 atoms, 240 k-points): from 8 s (1 step) to 30 s (6 steps) on 16 vCPUs (AMD EPYC), summing to 2.3 min.", "r²SCAN single point with band energies, 3 runs (12 atoms, 144 k-points, bands at 137 k-points): 11 to 17 s each on 16 vCPUs (AMD EPYC), summing to 41 s.", "Together these used 47 vCPU-minutes."]}}